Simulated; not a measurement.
{"step": "H in the O vacancy → the vacancy + H on a nearby anion, in a cell of charge +1", "site": "a vacancy of O", "place": "0.1 Å into the amorphous Al₂O₃ from interface 1, amorphous ZrO₂ under amorphous Al₂O₃", "stack": "amorphous ZrO₂ on amorphous Al₂O₃", "series": ["the reactions of one O vacancy (at O247, a vacancy of O) in a stack of amorphous ZrO₂ on amorphous Al₂O₃, by the reagent", "the step H in the O vacancy → the vacancy + H on a nearby anion, in a cell of charge +1, at the O vacancy of amorphous Al₂O₃ in a stack of amorphous ZrO₂ on amorphous Al₂O₃, by its depth at interface 1, amorphous ZrO₂ under amorphous Al₂O₃"], "model": "The clean cell has 250 atoms and is 11.0 × 11.0 Å in the plane. It repeats 12 Å of amorphous ZrO₂ and 11 Å of amorphous Al₂O₃, with no vacuum. The periodic stack has 12 Å of amorphous ZrO₂ and 11 Å of amorphous Al₂O₃, with two abrupt interfaces and no hydrogen. Both glasses were melted and quenched together, with walls to keep their cations from mixing, on the learned potential NEP89, and then annealed on the learned potential PET-MAD, while a restraint kept the layers from polarising along the normal. This one was chosen from 8 that r²SCAN relaxed, by their energies, gaps, built-in fields and odd coordinations. It was made with Hf, of which Zr then replaced all. r²SCAN aged it by keeping whichever of 294 local disturbances lowered it, and relaxed its atoms and its period at a fixed area. The glass rearranged a little on that replacement, with atoms moving by up to 1.3 Å. It is one model of many possible local structures.", "method": "Plane-wave PAW DFT in our DFT code, with waves that fade out about a cutoff of 510 eV and end at 561, the one k-point (¼, ¼, ¼) and 0.01 eV of Gaussian smearing. A model of springs sketched routes for this step, with its possible partners and the sides from which they meet. A learned potential followed those, and proposed 4 routes. The meta-GGA r²SCAN took a single point at each one's top, and relaxed the ends of the lowest 3, with all atoms free in a fixed lattice. It ran a climbing-image nudged elastic band of five inner images on 2 of them, and the one with about the lowest top is given, with a preference for the named bonds and for low ends. The screened hybrid HSE06 then relaxed that route's ends and band again. The values in the double range-separated hybrid HISS are single points on HSE06's structures. A charge's periodic images are removed by this study's own solution of Komsa and Pasquarello's model for layered dielectrics. A band edge is the bulk's in the same functional, lined up by the potential in its layer. Every functional's start, top and end were solved with a search for lower electronic states. This is one step at one site of one model, and another mechanism can be lower. The energies have no vibrations, tunnelling or temperature.", "known_errors": "Against 10 measured activation energies of H₂'s reaction with dangling bonds and of the H's loss, with zero-point terms, HSE06 was 0.35 eV off on average (16% of their size). That missed our marks, but beat predicting no change between like cases. The others' mean misses were: HISS 0.36 eV (17%), r²SCAN 0.39 eV (18%). At the Si and Ge of a channel, its barriers counted from H₂ in the gas were on average 0.33 eV too low (21%), and its energies to free an H atom 0.48 eV too high (18%). Some of the measured barriers count from H₂ dissolved in the oxide, which could move that first error by 0.1 eV (6%) either way. Those are all in Si, SiGe, SiC or SiO₂, and no other material's, passivant's or step's energy was checked. In 162 cases drawn at random, a wider search from another seed found a top over 0.1 eV lower in r²SCAN for 11, by up to 1.05 eV (65% of its barrier). In 124 cases, VASP's r²SCAN barrier on the same structures differed by 0.01 eV on average (0.9%).", "notes": ["In HSE06 and r²SCAN the program warned that an end may lie above its minimum, which would make the barrier from it too low.", "In r²SCAN another route's start, with the reactants placed otherwise, lies 0.15 eV under this one's, so the barrier from there is that much higher."], "conventions": "The reaction energy is the end's less the start's. Each is this route's own local minimum, with the reactants or the products side by side, and their lowest form can lie well under it. Atoms keep their numbers in the clean stack, but for added ones and the site's own H, which follow those, and z runs across the layers. Each near atom is given in one periodic image, so a bond may cross the cell's edge. An IAO charge is an atom's charge in our DFT code's intrinsic atomic orbitals. This thin cell's gap is wider than the bulk's, so it can hold a carrier on atoms that it would leave in a thick layer.", "bonds_in_HSE06": {"broken": ["Al131–H251", "Al134–H251"], "formed": ["O48–H251", "Al131–Al134"]}, "barrier_eV": {"HSE06": 2.02, "HISS": 2.33, "r²SCAN": 2.06}, "reverse_barrier_eV": {"HSE06": 0.66, "HISS": 0.78, "r²SCAN": 0.6}, "reaction_energy_eV": {"HSE06": 1.36, "HISS": 1.55, "r²SCAN": 1.46}, "agreement_of_the_functionals": {"spread_of_the_barrier": "0.31 eV, or 15% of HSE06's barrier", "all_give_the_reaction_energy_one_sign": true}, "paths": {"HSE06": {"distance_along_it_angstrom": [0.0, 1.13, 2.39, 3.25, 4.09, 4.95, 5.92], "uncorrected_energy_eV": [0.0, 0.06, 2.05, 1.81, 1.57, 1.36, 1.37], "lengths_angstrom": {"Zr2–H251": [2.66, 2.64, 2.25, 2.37, 2.54, 2.66, 2.67], "O48–H251": [2.88, 2.73, 1.2, 0.98, 0.97, 0.96, 0.96], "Al131–Al134": [2.97, 2.94, 2.75, 2.67, 2.63, 2.62, 2.63], "Al131–H251": [1.75, 1.72, 2.22, 2.77, 3.37, 4.05, 4.11], "Al134–H251": [1.83, 1.87, 2.23, 2.67, 3.35, 4.05, 4.09]}}, "r²SCAN": {"distance_along_it_angstrom": [0.0, 1.07, 2.27, 3.14, 3.92, 4.82, 5.73], "uncorrected_energy_eV": [0.0, 0.08, 2.09, 1.89, 1.66, 1.45, 1.47], "lengths_angstrom": {"Zr2–H251": [2.63, 2.6, 2.23, 2.38, 2.54, 2.68, 2.68], "O48–H251": [2.87, 2.65, 1.19, 0.99, 0.97, 0.97, 0.97], "Al131–Al134": [2.97, 2.93, 2.75, 2.67, 2.63, 2.62, 2.63], "Al131–H251": [1.74, 1.71, 2.26, 2.8, 3.38, 4.08, 4.12], "Al134–H251": [1.84, 1.89, 2.26, 2.73, 3.37, 4.1, 4.12]}}}, "hydrogen's_vibrations_in_r²SCAN": {"moving_atoms_with_all_others_held": ["H251"], "harmonic_modes_per_cm": {"start": [828, 1032, 1474], "top": ["929i", 983, 1369], "end": [651, 815, 3587]}, "zero_point_energy_to_add_eV": {"barrier": {"H": -0.061, "D": -0.043}, "reverse_barrier": {"H": -0.167, "D": -0.118}, "reaction_energy": {"H": 0.107, "D": 0.075}}}, "rates": {"about": "Estimates as (kT/h) exp(−barrier/kT), with any zero-point term above, and with no entropy or tunnelling. They are for atoms that already lie as at that end, so the supply of a reactant isn't in them. A barrier under 0.15 eV has none, nor has a path with no top between its ends, or an end that is held or that lies over a dip. The isotope ratio is from the harmonic partition functions of the modes above. An error of 0.1 eV is a factor of 18 at 125 °C, and of 6 at 400 °C.", "forward at 125 °C": {"log10_per_second": {"HSE06": -11.9, "HISS": -15.8, "r²SCAN": -12.4}, "spread_in_decades": 3.9, "rate_over_that_with_D_for_every_moving_H": 1.8}, "forward at 400 °C": {"log10_per_second": {"HSE06": -1.5, "HISS": -3.8, "r²SCAN": -1.8}, "spread_in_decades": 2.3, "rate_over_that_with_D_for_every_moving_H": 1.6}, "reverse at 125 °C": {"log10_per_second": {"HSE06": 6.7, "HISS": 5.2, "r²SCAN": 7.4}, "spread_in_decades": 2.2, "rate_over_that_with_D_for_every_moving_H": 4.7}, "reverse at 400 °C": {"log10_per_second": {"HSE06": 9.5, "HISS": 8.6, "r²SCAN": 9.9}, "spread_in_decades": 1.3, "rate_over_that_with_D_for_every_moving_H": 2.7}}, "electrons_in_HSE06": {"gap of amorphous ZrO₂, eV": 5.06, "start": {"iao_charges": {"H251": -0.28, "Al131": 1.21, "Al134": 1.22, "Zr2": 1.56, "O48": -0.8}, "localised orbitals over the valence edge of amorphous ZrO₂": [{"eV": 5.04, "spin": "both", "filling": 0.0, "largest_shares": {"Zr2": 0.21, "Zr12": 0.09, "Zr15": 0.05, "O210": 0.03}}]}, "top": {"iao_charges": {"H251": 0.17, "Al131": 0.88, "Al134": 1.08, "Zr2": 1.52, "O48": -0.78}, "localised orbitals over the valence edge of amorphous ZrO₂": [{"eV": 1.62, "spin": "both", "filling": 1.0, "largest_shares": {"H251": 0.26, "Al131": 0.17, "O48": 0.15, "Al134": 0.1}}]}, "end": {"iao_charges": {"H251": 0.4, "Al131": 0.8, "Al134": 0.95, "Zr2": 1.52, "O48": -0.79}, "localised orbitals over the valence edge of amorphous ZrO₂": [{"eV": 1.82, "spin": "both", "filling": 1.0, "largest_shares": {"Al131": 0.3, "Al134": 0.22, "Zr2": 0.1, "O228": 0.06}}, {"eV": 4.84, "spin": "both", "filling": 0.0, "largest_shares": {"Zr2": 0.3, "Zr17": 0.1, "Zr15": 0.06, "O210": 0.05}}]}}, "ends_in_HSE06": {"start": [{"atom": "H251", "bonds_angstrom": {"Al131": 1.754, "Al134": 1.833}, "bond_angles_degrees": [111.9]}, {"atom": "Al131", "bonds_angstrom": {"O82": 1.7, "O88": 1.731, "O228": 1.749, "H251": 1.754}, "bond_angles_degrees": [92.6, 93.0, 105.3, 105.8, 117.5, 137.6]}, {"atom": "Al134", "bonds_angstrom": {"O238": 1.812, "H251": 1.833, "O242": 1.843, "O232": 1.883, "O191": 1.918}}, {"atom": "Zr2", "bonds_angstrom": {"O48": 1.993, "O210": 2.017, "O221": 2.063, "O226": 2.069, "O50": 2.095}}, {"atom": "O48", "bonds_angstrom": {"Zr2": 1.993, "Zr24": 2.097, "Zr12": 2.337}, "bond_angles_degrees": [92.3, 102.4, 134.5]}], "end": [{"atom": "H251", "bonds_angstrom": {"O48": 0.965}}, {"atom": "Al131", "bonds_angstrom": {"O82": 1.751, "O228": 1.805, "O88": 1.808, "Al134": 2.625}, "bond_angles_degrees": [81.7, 85.9, 87.4, 105.8, 122.8, 152.5]}, {"atom": "Al134", "bonds_angstrom": {"O238": 1.844, "O242": 1.876, "O232": 1.964, "O191": 1.979, "Al131": 2.625}}, {"atom": "Zr2", "bonds_angstrom": {"O210": 1.978, "O221": 2.038, "O226": 2.068, "O50": 2.127, "O48": 2.146}}, {"atom": "O48", "bonds_angstrom": {"H251": 0.965, "Zr2": 2.146, "Zr24": 2.381, "Zr12": 2.4}, "bond_angles_degrees": [92.4, 97.1, 112.6, 115.2, 116.0, 119.7]}]}, "near_atoms_in_HSE06_angstrom": {"start": {"H251": [-0.03, -0.62, 0.88], "O48": [-0.66, 1.37, -1.09], "Al131": [0.2, -2.36, 0.9], "Al134": [1.3, 0.25, 1.8], "Zr2": [-2.17, 0.27, -0.41], "O238": [2.02, 0.7, 0.19], "Zr24": [0.86, 2.5, -0.19], "O242": [0.6, 1.96, 1.78], "O82": [-0.79, -2.95, -0.35], "O88": [1.91, -2.61, 0.76], "O226": [-2.39, -1.0, -2.04], "O106": [1.92, 2.12, -1.91], "O221": [-3.09, -1.15, 0.77], "O228": [0.26, -2.43, 2.65], "O210": [-2.85, 2.13, -0.01], "O191": [0.42, 0.2, 3.5], "O213": [0.01, -1.76, -3.44], "O64": [-0.58, 3.87, -0.69], "O116": [-1.98, -1.19, 3.21], "Zr12": [-2.1, 3.03, -1.89], "O50": [-4.16, 0.33, -1.07], "O104": [-2.64, 1.65, -3.41], "O54": [-0.61, 3.3, -3.46], "Zr15": [-4.31, -1.79, -0.96], "O56": [0.06, 1.26, -4.74]}, "top, those over 0.1 Å from the start": {"H251": [0.0, 0.0, 0.0], "O48": [-0.34, 0.92, -0.7], "Al131": [0.2, -2.06, 0.79], "O238": [2.2, 0.79, 0.26], "O82": [-0.73, -3.08, -0.28], "O228": [0.27, -2.31, 2.56], "O210": [-2.77, 2.09, -0.1], "O213": [-0.03, -1.84, -3.35], "O64": [-0.6, 3.72, -0.74], "Zr12": [-2.22, 3.12, -1.94], "Zr15": [-4.41, -1.77, -0.94]}, "end, those over 0.1 Å from the start": {"H251": [-0.29, 0.76, -2.11], "O48": [-0.63, 1.26, -1.36], "Al131": [0.13, -2.06, 0.84], "Al134": [1.15, 0.2, 1.68], "Zr2": [-2.15, 0.19, -0.28], "Zr24": [0.95, 2.58, -0.17], "O210": [-2.68, 2.08, -0.01]}}, "other_routes_in_r²SCAN": ["Its top lies 0.18 eV over the given one's."], "run_times": ["r²SCAN relaxation in our DFT code (250 atoms): 46 s on 16 vCPUs (AMD EPYC).", "r²SCAN single point with a search for lower states in our DFT code, 4 runs (250 atoms): 138 to 444 s each on 16 vCPUs (AMD EPYC, Intel Xeon).", "sketches of the reaction's routes from a model of springs: 3 s on 2 vCPUs (AMD EPYC).", "searches for saddles and their ends with a learned potential, and not DFT (250 atoms): 58 s on one shared H100.", "r²SCAN single point in our DFT code, 4 runs (250 atoms): 34 to 116 s each on 16 vCPUs (AMD EPYC, Intel Xeon).", "r²SCAN relaxation of a reaction's end in our DFT code, 6 runs (250 atoms): 76 to 127 s each on 16 vCPUs (AMD EPYC, Intel Xeon).", "r²SCAN elastic band in our DFT code, 2 runs (250 atoms): 761 to 800 s each on 16 vCPUs (AMD EPYC, Intel Xeon).", "HSE06 relaxation in our DFT code (250 atoms): 357 s on 16 vCPUs (AMD EPYC).", "HSE06 single point with a search for lower states in our DFT code (250 atoms): 613 s on 32 vCPUs (AMD EPYC).", "HSE06 relaxation of a reaction's end in our DFT code, 2 runs (250 atoms): 15 to 23 s each on one H200.", "HSE06 elastic band in our DFT code (250 atoms): 87 s on one H200.", "HSE06 single point with a search for lower states in our DFT code, 3 runs (250 atoms): 35 to 38 s each on one H200.", "HISS single point with a search for lower states in our DFT code, 3 runs (250 atoms): 65 to 75 s each on one H200.", "HISS single point with a search for lower states in our DFT code (250 atoms): 638 s on 32 vCPUs (AMD EPYC).", "r²SCAN displacements of hydrogen in our DFT code, 3 runs (250 atoms): 106 to 300 s each on 16 vCPUs (AMD EPYC, Intel Xeon)."]}